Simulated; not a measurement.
{"molecule": "AlMe3(thf)", "what": "The cross section and rate for the ionisation of trimethyl(tetrahydrofuran)aluminium by electrons, with its polarisability, in the gas", "formula": "C7H17AlO", "ligands": {"Me": "methyl", "thf": "tetrahydrofuran"}, "about": "Each species is calculated as one molecule in vacuum, in its lowest form found. Molecules are chosen to fill series, and some have never been made.", "series": ["The ions of MMe3(thf), in the gas", "The ions of Al(thf)X3, in the gas", "The ions of AlMe3L (L neutral), in the gas"], "method": {"structure": "The lowest form found of the neutral, a singlet, from starts that the learned potential OrbMol-v2 proposed. It was relaxed in ωB97X-D3(BJ), in PySCF.", "cross_section": "The binary-encounter-Bethe (BEB) model of Kim and Rudd (Phys. Rev. A 50, 3954), a formula with no fitted constant, on the binding and kinetic energies of Hartree–Fock orbitals from PySCF 2.15.1. Those are in def2-TZVP. The level with the largest share (98%) of the orbital that ωB97X-D3(BJ)'s ion lacks is moved to ωB97M-V's vertical ionisation energy, as is any that lies above that, and the others keep Hartree–Fock's energies, which are often too deep. The rates depend strongly on those levels, so they're rougher than the peak. It's the total over all the ions that a collision gives, but leaves out excitation followed by autoionisation. Orbitals of like energies are listed together. Atoms beyond Ne have that basis uncontracted, and SBKJC core potentials, after Huo and Kim (Chem. Phys. Lett. 319, 576). Ionisation from those cores is left out.", "on_G₀W₀'s_levels": "The same sum, on ωB97X-D3(BJ)'s orbitals in that basis, with their binding energies from PySCF's G₀W₀ (density-fitted, by analytic continuation), and with no level moved. Each estimates a band of the photoelectron spectrum, without spin–orbit coupling, though beyond about 20 eV a real band often breaks up into satellites. Levels that DFT puts deeper than 40 eV only keep DFT's energies, and are marked so. A level's make-up is Löwdin's, in the free atoms' orbitals.", "dipole_and_polarisability": "ωB97M-V without its VV10 term, in PySCF, with all electrons in x2c-TZVPPall and diffuse functions. The polarisability is the electronic part alone, from the dipole in small static fields."}, "checks_against_measurements": ["On 13 measured peak cross sections of main-group molecules (etchants, CO2 and halides of Si, Ga, Ge and Sn), BEB on Hartree–Fock's levels is off by a mean of 1.54 Å² (20.6%), and it misses the limits that were set beforehand (20% in values, 50% in their differences, and 85% of those with the right sign). Its mean signed error is -9.8%, and its largest is 3.71 Å². Its differences between related molecules are 38% off, and 10 of the 11 that are clearly not zero have the right sign. On those 13, BEB on G₀W₀'s levels is off by 22.7%, and misses the limits too. On 7 more (alcohols, oxides of nitrogen and C2H2), which are too few to judge, the two are off by 12.5% and 20.6%, or 16.1% and 19.5% with a rough value for SiMe4.", "The rates, and the cross sections away from the peak, aren't checked.", "On 240 measured photoelectron bands up to 20 eV, of 50 small closed-shell molecules with no metal (matched in order), G₀W₀ is off by a mean of 0.24 eV (1.6%) and at most 1.0 eV, which passes the limit of 3% that was set beforehand. On 58 measured first bands of closed shells, many with heavy atoms, G₀W₀ is off by a mean of 0.15 eV (1.3%) and at most 0.5 eV, which passes the limit of 3% that was set beforehand. Radicals' aren't checked.", "On 16 measured polarisabilities (of hydrides, halides, three metallocenes and OsO4), ωB97M-V is off by a mean of 0.31 Å³ (3.6%), which passes the limit of 6% that was set beforehand, as do its trends. It had no case like this one, so this counts as unchecked."], "vertical_ionisation_energy_eV": {"ωB97M-V": 8.76, "PBE0-D3(BJ)": 8.46, "r²SCAN-D4": 8.27, "B2GP-PLYP-D3(BJ)": 8.72, "CCSD(T)": 8.9}, "Hartree–Fock_orbitals_[binding_eV,kinetic_eV,electrons]": [[9.8, 28.1, 4, "moved to the ionisation energy"], [12.3, 29.4, 2], [13.0, 45.5, 2], [13.4, 25.9, 6], [13.7, 27.4, 4], [13.8, 23.8, 2], [14.0, 26.9, 2], [14.2, 32.6, 2], [14.5, 33.6, 2], [15.5, 42.1, 2], [16.4, 38.8, 2], [17.1, 27.0, 2], [17.5, 42.5, 2], [19.8, 34.4, 4], [23.1, 39.3, 4], [23.8, 32.2, 4], [24.2, 30.3, 2], [28.1, 39.9, 2], [29.9, 40.3, 2], [39.0, 66.4, 2], [305.6, 435.9, 14], [561.1, 794.4, 2]], "BEB_cross_section_Å²": {"10 eV": 0.49, "12 eV": 1.28, "15 eV": 3.35, "20 eV": 8.45, "30 eV": 16.0, "50 eV": 22.3, "70 eV": 23.6, "100 eV": 22.9, "200 eV": 18.0, "500 eV": 10.5, "1000 eV": 6.35}, "its_peak": {"eV": 73, "Å²": 23.6}, "BEB_rate_coefficient_for_Maxwellian_electrons_m³_per_s": {"kT = 2 eV": {"value": 7.2e-16, "with_the_methods'_highest_and_lowest_ionisation_energies": [6.7e-16, 9.5e-16]}, "kT = 3 eV": {"value": 5.1e-15, "with_the_methods'_highest_and_lowest_ionisation_energies": [4.9e-15, 6.1e-15]}, "kT = 5 eV": {"value": 3.2e-14, "with_the_methods'_highest_and_lowest_ionisation_energies": [3.1e-14, 3.5e-14]}, "kT = 10 eV": {"value": 1.6e-13, "with_the_methods'_highest_and_lowest_ionisation_energies": [1.6e-13, 1.7e-13]}}, "on_G₀W₀'s_levels": {"G₀W₀_levels_[binding_eV,kinetic_eV,electrons,make-up]": [[9.1, 29.1, 4, "76% C 2p"], [11.3, 42.2, 2, "40% C 2p, 36% O 2p"], [11.8, 39.2, 2, "44% C 2p, 27% O 2p"], [12.7, 26.6, 6, "58% C 2p, 40% H 1s"], [13.0, 27.5, 4, "59% C 2p, 37% H 1s"], [13.1, 24.1, 2, "59% C 2p, 35% H 1s"], [13.2, 27.0, 2, "57% C 2p, 40% H 1s"], [13.3, 34.4, 2, "77% C 2p"], [13.6, 34.3, 2, "72% C 2p, 24% H 1s"], [14.2, 42.5, 2, "46% C 2p, 32% O 2p"], [15.3, 37.5, 2, "48% C 2p, 26% H 1s"], [16.0, 27.5, 2, "66% C 2p, 30% H 1s"], [16.1, 43.6, 2, "40% C 2p, 35% O 2p"], [18.1, 32.9, 4, "49% C 2p, 24% O 2p"], [20.7, 40.2, 4, "33% C 2s, 28% H 1s"], [21.0, 32.5, 6, "49% C 2s, 38% H 1s"], [24.8, 41.4, 2, "52% C 2s, 21% H 1s"], [26.0, 41.8, 2, "54% C 2s"], [33.2, 66.1, 2, "58% O 2s"], [279.6, 435.5, 14, "99% C 1s", "DFT's"], [524.6, 793.8, 2, "100% O 1s", "DFT's"]], "BEB_cross_section_Å²": {"10 eV": 0.303, "12 eV": 1.09, "15 eV": 3.89, "20 eV": 9.65, "30 eV": 18.1, "50 eV": 24.7, "70 eV": 25.9, "100 eV": 25.0, "200 eV": 19.6, "500 eV": 11.3, "1000 eV": 6.85}, "its_peak": {"eV": 72, "Å²": 25.9}, "BEB_rate_coefficient_for_Maxwellian_electrons_m³_per_s": {"kT = 2 eV": 6.8e-16, "kT = 3 eV": 5.4e-15, "kT = 5 eV": 3.5e-14, "kT = 10 eV": 1.8e-13}, "agreement": "Its first level, at 9.09 eV, is 4% above ωB97M-V's vertical ionisation energy. Its peak is 10% above that on Hartree–Fock's levels, and its rate at kT = 3 eV is 6% above theirs."}, "in_ωB97M-V": {"dipole_moment_D": 5.54, "mean_polarisability_Å³": 17.3}, "atoms_in_ωB97X-D3(BJ)_Å": "Al 0.000 0.000 0.000; C 1.029 -1.656 -0.359; H 2.082 -1.411 -0.588; H 1.059 -2.352 0.500; H 0.655 -2.228 -1.228; C 0.324 0.885 1.735; H 1.253 1.481 1.697; H 0.444 0.181 2.579; H -0.484 1.589 2.007; C -0.389 1.154 -1.554; H -0.637 0.598 -2.476; H -1.221 1.853 -1.358; H 0.489 1.778 -1.800; C -3.068 -2.527 1.285; C -2.797 -2.851 -0.186; C -2.445 -1.484 -0.756; O -1.796 -0.783 0.339; C -1.991 -1.495 1.590; H -4.071 -2.086 1.406; H -2.998 -3.403 1.946; H -3.655 -3.307 -0.699; H -1.935 -3.531 -0.278; H -3.335 -0.902 -1.041; H -1.746 -1.514 -1.602; H -1.035 -1.964 1.869; H -2.264 -0.754 2.353", "run_times": ["ωB97X-D3(BJ) relaxations of a neutral species, with its vibrations, and its single points in four functionals and with spin–orbit coupling, and its ions at that structure, its Hartree–Fock orbitals and its dipole in small fields, in PySCF (26 atoms): 1,427 s on 8 vCPUs (AMD EPYC).", "ωB97X-D3(BJ) single points of a neutral and its cation, with the neutral's Hartree–Fock orbitals and G0W0 levels, in PySCF (26 atoms): 123 s on 8 vCPUs (AMD EPYC)."]}